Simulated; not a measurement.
{"formula": "LaTi4N6", "space_group": "Cmcm", "property": "Bader charges", "method": {"name": "r²SCAN, with Bader's analysis of the density", "program": "our DFT code", "known_error": "In our tests on over 100 crystals, our DFT code's and VASP's mean charges of an element differed by 0.01 e in the median, and by about 0.3 e at most, in perchlorates, where our DFT code's match a calculation with all the electrons."}, "notes": ["Sites are numbered by element in the order of the structure's list, and are given only where an element's atoms differ by 0.05 e or more.", "A Bader charge is not an oxidation state: in a salt it's usually smaller, and in an alloy it also counts how the atoms share the space.", "Our own script averages the atoms' charges, and gives any maximum of the density on a bond between two like atoms of a non-metal or metalloid to those atoms.", "Electrons between the atoms, as in an electride, count as an atom's unless the density has a maximum there."], "structure": {"cell": {"a": 3.066, "b": 10.045, "c": 15.678}, "sites": [["La", "4c", 0, 0.1533, 0.25], ["Ti", "8f", 0, 0.1046, 0.6305], ["Ti", "8f", 0, 0.3702, 0.5468], ["N", "4a", 0, 0, 0], ["N", "4c", 0, 0.846, 0.25], ["N", "8f", 0, 0.2679, 0.0833], ["N", "8f", 0, 0.4676, 0.6493]], "relaxed_in": "r²SCAN", "starting_structure": "a calculated one from the Alexandria database"}, "values": {"mean_charges_e": {"La": 1.84, "Ti": 2.0, "N": -1.64}, "charges_of_unlike_sites_e": {"N1": -1.74, "N2": -1.5, "N3": -1.74, "N4": -1.57}, "mean_basin_volumes_Å3": {"La": 16.2, "Ti": 7.6, "N": 12.3}}, "ground_state": {"method": "r²SCAN", "program": "our DFT code", "energy_above_hull_meV_per_atom": 7, "magnetic_order": "none"}, "run_times": {"this_property": ["Our DFT code, r²SCAN single point with Bader charges (22 atoms, 384 k-points): 20 s on 16 vCPUs (AMD EPYC)."]}}